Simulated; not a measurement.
{"formula": "FrPbBi", "space_group": "Imm2", "property": "spin–orbit splittings at the band edges", "method": {"name": "r²SCAN with spin–orbit coupling", "program": "dft", "known_error": "In our tests on 11 semiconductors with no atom heavier than tellurium, r²SCAN's split-off energies were typically 5% under the measured ones (in Carrier and Wei, arXiv:cond-mat/0403409), while its gaps are usually too narrow, and its spin splittings have had only one test against measurement (Sakano et al., arXiv:1205.3005)."}, "notes": ["The bands, and so the gap, were made self-consistent with spin–orbit coupling, with no atom moved.", "Coordinates of k are in the reciprocal axes of the conventional cell.", "The remaining notes are on the crystal's structure and ground state.", "Nearly all the compounds of Fr from which the hull is built are copies of like elements' compounds, so a missing competing phase is likelier than usual.", "The ground state's two gaps alone don't show whether spin–orbit coupling has inverted the bands.", "Without spin–orbit coupling, the gap in r²SCAN+rVV10 of a compound of Pb, Bi or Po can be far wider than the real one, as it is in PbTe and Bi₂Te₃."], "caution": "Some of these results are doubtful; see the notes after them.", "values": {"r²SCAN_gap_without_the_coupling_eV": 0.55, "r²SCAN_gap_with_the_coupling_eV": 0.47, "valence_top_at": "near k = (0.07, 0.5, 0.5)", "conduction_bottom_at": "near k = (0.5, 0, 0)", "valence_spin_splitting_meV": 85, "valence_spin_splitting_coefficient_α_eV_Å": 0.67, "conduction_spin_splitting_meV": 130}, "structure": {"cell": {"a": 7.042, "b": 7.299, "c": 10.156}, "sites": [["Fr", "2a", 0, 0, 0], ["Fr", "2b", 0, 0.5, 0.2528], ["Pb", "4d", 0, 0.2143, 0.6051], ["Bi", "4c", 0.216, 0, 0.3874]], "relaxed_in": "r²SCAN+rVV10", "starting_structure": "a guess, made by putting other elements into another crystal's structure, with its cell estimated from like compounds, by learned potentials and a fit to DFT's volumes"}, "ground_state": {"method": "r²SCAN+rVV10", "program": "dft", "energy_above_hull_meV_per_atom": 0, "magnetic_order": "none"}, "notes_on_the_results": {"notes": ["In so narrow a gap the coupling may have inverted the bands, which this calculation doesn't check.", "Without the coupling, neither edge is a threefold level that lies clear of the other bands, so no split-off energy is given.", "Spins at the valence edge: the band's two branches lie 85 meV apart. The edge lies 0.065 Å⁻¹ from the zone-boundary point k = (0, 0.5, 0.5), where time reversal makes them meet, and 21 meV higher than the band there. Near that point they part by 2αk, with a linear coefficient α of 0.67 eV Å along [1 0 0], 0.44 along [0 1 −2], and next to nothing at right angles to both. The spins keep mostly to one axis, roughly along [0 1 1]. Their component along it makes up 93% of their squared length, with each direction of k weighted by its splitting squared. The points that are equivalent to it, or nearly, have other axes, and over them all the share is 69%. Rashba's pattern makes up 65% of the spins' squared length, with the same weights.", "Spins at the conduction edge: the band's two branches lie 132 meV apart, with their spins along [0 1 0]. The edge is a valley away from the k-points at which time reversal makes them meet, so it has no linear coefficient. Of such points the band comes nearest to the edge at the zone-boundary point k = (0.5, 0, 0.5), 171 meV higher, near which its branches part by 2αk, with α of 1.77 eV Å along [0 1 0], 1.55 roughly along [1 0 −3], and next to nothing at right angles to both."]}, "run_times": {"this_property": ["r²SCAN single point, 2 runs (6 atoms): 14 s (48 k-points) and 26 s (144 k-points) on 4 vCPUs (Intel Xeon).", "r²SCAN single point with band energies, 3 runs (6 atoms, 108 k-points): from 26 s (bands at 15 k-points) to 91 s (bands at 97 k-points) on 4 vCPUs (Intel Xeon), summing to 2.5 min.", "r²SCAN+SOC single point with band energies (6 atoms, 72 k-points, with a search for the band edges over many further k-points): 5.0 min on 16 vCPUs (Intel Xeon).", "Together these used 92 vCPU-minutes."]}}